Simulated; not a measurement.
{"formula": "PbCuHgO4", "space_group": "Imma", "property": "plasma frequency and Fermi velocity", "method": {"name": "r²SCAN+U (U = 3 eV on Cu)", "program": "The DFT code and BoltzTraP2 26.3.1", "known_error": "In our tests on 28 metals, its plasma frequencies missed the measured ones by 13% in the median and were mostly too high, most of all in the magnets Fe and FeSn, at 1.7 and 2.6 times the measured."}, "notes": ["These figures depend on the U, and this method can leave a real Mott insulator metallic.", "These are the figures of the magnetic order that is given, and can change much with that order.", "The remaining notes are on the crystal's structure and ground state.", "r²SCAN+U can choose the wrong magnetic order, or give one to a crystal that really has none."], "caution": "Some of these results are doubtful; see the notes after them.", "values": {"plasma_frequency_eV": null, "rms_fermi_velocity_1e5_m_per_s": null, "resistivity_times_mean_free_path_1e-16_ohm_m2": null}, "structure": {"cell": {"a": 5.932, "b": 6.544, "c": 9.938}, "sites": [["Pb", "4a", 0, 0, 0], ["Cu", "4c", 0.25, 0.25, 0.25], ["Hg", "4e", 0, 0.25, 0.6716], ["O", "8h", 0, 0.0508, 0.2222], ["O", "8i", 0.2395, 0.25, 0.9945]], "relaxed_in": "r²SCAN+U (U = 3 eV on Cu)", "starting_structure": "a calculated one from the Alexandria database"}, "ground_state": {"method": "r²SCAN+U", "program": "dft", "energy_above_hull_meV_per_atom": 34, "magnetic_order": "antiferromagnetic"}, "notes_on_the_results": {"notes": ["BoltzTraP2 interpolated the bands from 429 irreducible k-points. The sums over the Fermi surface are at 300 K, without spin–orbit coupling. The plasma frequency is Drude's, unscreened. All electrons are taken to have one mean free path λ, which isn't calculated. Correlations that make electrons heavier are left out. The figures below failed a check, so they are only a guide, and aren't given as values.", "The plasma frequency is 0.32 eV along b, 0.30 along a and 0.28 along c, with a root mean square of 0.30. The root-mean-square velocity is 2.29 × 10⁵ m/s. On their own k-mesh, these sums have 0.009 states per eV and atom at the Fermi level.", "The resistivity times λ is 1600 × 10⁻¹⁶ Ω m² along b, 1800 along a and 2500 along c, with a harmonic mean of 1900. A product of over 999 isn't given as a value, since it is only rough, and the k-mesh's noise can make it far too low.", "With under 0.02 states per eV and atom at the Fermi level the sums are unsure, since the k-meshes may miss or misjudge such small pockets of carriers. The valence and conduction bands overlap by next to nothing, if at all, so the number of carriers depends strongly on the temperature.", "The remaining notes are on the crystal's structure and ground state.", "The crystal comes out as a metal with its U, which suits insulators: a U favours moments, and an order of charges or orbitals that would open a gap can be missed."]}, "run_times": {"this_property": ["r²SCAN+U single point with band energies, 6 runs (28 atoms, 288 k-points, spin-polarised): from 2.7 min (bands at 57 k-points) to 9.6 min (bands at 320 k-points) on 16 vCPUs (Intel Xeon), summing to 40 min.", "BoltzTraP2, band interpolation and Boltzmann transport, 3 runs (28 atoms): from 3 s (8 bands, 57 irreducible k-points) to 6 s (10 bands, 429 irreducible k-points) on 4 vCPUs (AMD EPYC), summing to 12 s.", "Together these used 11 vCPU-hours."]}}